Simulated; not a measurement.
{"formula": "Cu2SiS3", "space_group": "Cc", "property": "band gap under pressure", "method": {"name": "r²SCAN, from cells of slightly less and more volume with the shape and atoms relaxed, at 0 K", "program": "dft", "known_error": "In our tests of r²SCAN on nine mostly stiff crystals without moments, the gap's dE/d ln V was on average 1.0 eV from the measured one and its dE/dP 7 meV per GPa, though a soft crystal's error per GPa can be many times that."}, "notes": ["The remaining notes are on the crystal's structure and ground state.", "r²SCAN puts Cu's and Ag's filled d levels too high, so such a compound's gap is typically 0.6 to 1.1 eV too narrow, and can close."], "values": {"gap_slope_with_pressure_meV_per_GPa": 65.0, "gap_slope_with_log_volume_eV": -5.76, "least_direct_gap_slope_with_log_volume_eV": -5.76, "hydrostatic_bulk_modulus_GPa": 88.6}, "structure": {"cell": {"a": 6.308, "b": 11.102, "c": 6.288, "beta": 108.31}, "sites": [["Cu", "4a", 0, 0.0875, 0], ["Cu", "4a", 0.0003, 0.2551, 0.4978], ["Si", "4a", 0.0216, 0.4152, 0.0203], ["S", "4a", 0.3716, 0.4158, 0.117], ["S", "4a", 0.3824, 0.2387, 0.6178], ["S", "4a", 0.3868, 0.0757, 0.1448]], "relaxed_in": "r²SCAN", "starting_structure": "a calculated one from the Materials Project"}, "ground_state": {"method": "r²SCAN", "program": "dft", "energy_above_hull_meV_per_atom": 6, "band_gap_eV": 1.62, "magnetic_order": "none"}, "notes_on_the_results": {"notes": ["With 2% less and more volume (steps of 0.02 in ln V), and the shape and atoms relaxed, the pressure changes by +1.86 and −1.68 GPa, which is a bulk modulus of 88.6 GPa. Each 1% of volume changes a by 0.34%, b by 0.32% and c by 0.34%, and the angles too.", "The r²SCAN gap changes by +117 meV when squeezed and by −113 meV when stretched, so dE/d ln V is −5.76 eV and dE/dP is 65.0 meV per GPa.", "The gap stays direct, so the least direct gap has nearly the same slope."]}, "run_times": {"this_property": ["r²SCAN relaxation in a fixed cell, 7 runs (12 atoms, 192 k-points): from 13 s (1 step) to 2.4 min (6 steps) on 16 vCPUs, summing to 7.7 min.", "r²SCAN single point with band energies, 3 runs (12 atoms, bands at 52 k-points): from 28 s (36 k-points) to 32 s (48 k-points) on 4 vCPUs (AMD EPYC), summing to 89 s.", "Together these used 2.1 vCPU-hours."]}}